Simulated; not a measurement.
{"material": "Pt₂Si on CdZnTe₂(001)", "family": "semiconductors under one contact", "design": {"semiconductor": "CdZnTe2", "face": "(001)", "contact": "Pt2Si"}, "name": "Pt₂Si on CdZnTe₂(001)", "semiconductor": "CdZnTe2", "semiconductor_face": "(001)", "contact": "Pt2Si", "contact_structure": "ThH₂ type", "contact_space_group": "I4/mmm", "spin": "none, so any magnetic order is left out", "terminating_element": null, "segregated_element": null, "method": "Periodic cells of alternating semiconductor and contact, each with two interfaces and its own orientation of the contact, which takes the strain. The learned potential PET-MAD chose each cell's endings and arrangement. Our DFT code then relaxed all but the semiconductor's middle in r²SCAN (PAW, 480 eV). A barrier joins r²SCAN's Fermi level to the bulk's HSE06 band edges through the electrostatic potential in that middle, with spin–orbit coupling in the valence edge. It and the interface energy are means of the cell's two interfaces. The interface energy is against the bulk semiconductor and the strained contact, whose strain energy is the learned potential's, at the chemical potentials given, which are in the middle of any range that is left free, and against the pure element for any added atoms. That with no reservoir has each cell at the potentials that favour it least, of those that the two crystals allow with the difference between the two mixed elements held as given. A relaxation has settled once its forces are under 0.12 eV/Å and the next step promises under 0.03 eV, or once they are under 0.35 eV/Å and two steps have gained under 0.03 eV.", "check_against_measurements": {"summary": "The calculated electron barriers were compared with 84 published values, for cleanly laid metals and a few silicides on 16 semiconductors, and their difference between two semiconductors under one contact was 0.42 eV off (root mean square), or 0.38 eV without two partly finished cases. Diamond, SiC, GaN and ZnO were then set aside, as their barriers had been 0.6 to 1.2 eV off in separate checks of changing the contact, and on the other eleven it was 0.30 eV off, against 0.58 eV for predicting none, with barriers that were 0.16 eV too low on average, and nearly 0.4 eV on ZnS, ZnTe and CdTe. The difference between two contacts on one III–V crystal was worse than predicting none, and so was that between two nitrides or other such compounds on Si or Ge. On Ge, counting a later comparison, six of the seven contacts that were calculated under 0.35 eV measure 0.49 to 0.60. The ordered alloys, InAs, GaSb, AlSb, AlP, BP, BAs, BeTe, CdSe, the polar faces of CdS, compound contacts on any of these but Si and Ge, hole barriers, interface energies and the effect of changing the face are unchecked.", "properties": {"electron barrier": {"bar": "missed, with an error in a change of 0.42 eV, against a bar of 0.40 and 1.50 for predicting no change, once two partly finished cases are counted", "least_change_taken_as_resolved": "0.45 eV"}}, "failed": {"a barrier's change between two contacts on one III–V crystal": "an error in a change of 0.22 eV, against a bar of 0.40 and 0.17 for predicting no change", "a barrier's change between two nitrides or other such compounds on Si or Ge": "an error in a change of 0.36 eV, against a bar of 0.40 and 0.26 for predicting no change"}}, "notes": ["every interface is clean and at 0 K; the search lets the outer 3 to 4 Å of each crystal mix, which for a reactive metal can take up most or all of the contact, as that may be only 11 Å thick", "the search is short and can miss the lowest arrangement, and the barriers have no image lowering or band bending", "the k-mesh is shifted to leave out the zone's centre, so states at a band's very edge aren't sampled; a negative barrier means that the Fermi level lies in the band, and its size is rough", "VASP supplied the band edges' small steps from the k-mesh to the true extrema, and the spin–orbit shift", "the two mixed elements' chemical potentials differ as the energies of formation of CdTe and ZnTe do, or as nearly as the contact allows", "CdZnTe₂ is an ordered crystal, which stands for the alloy with equal parts", "a parent compound's calculated gap is 0.2 to 0.4 eV too narrow, so this crystal's is probably narrower than the real alloy's"], "caution": "Some of these results are doubtful; see the notes after them.", "electron_barrier_eV": 0.81, "hole_barrier_eV": 0.67, "hse06_band_gap_eV": 1.48, "interface_energy_J_per_m2": 0.95, "interface_energy_with_no_reservoir_J_per_m2": 1.52, "values_are": "means over the cells", "cells_without_a_result": 0, "barrier_standard_error_eV": 0.1, "barrier_standard_error_is": "from the 0.14 eV by which such a contact's cells usually scatter", "chemical_potentials_against_the_elements_eV": {"Cd": -0.56, "Zn": -0.56, "Te": -0.56, "Pt": -0.58, "Si": -1.16}, "cells": [{"contact_face": "(001)", "contact_strains_percent": [1.4, 1.4], "area_angstrom2": 79.8, "formula": "Cd17Pt51Si21Te32Zn21", "electron_barrier_eV": 0.86, "hole_barrier_eV": 0.61, "interface_energy_J_per_m2": 0.89, "rough_electron_barriers_at_the_semiconductors_upper_and_lower_faces_from_the_field_in_its_middle_eV": [0.75, 0.98], "k_mesh": [4, 4, 1], "largest_force_eV_per_angstrom": 0.037, "relaxation_settled": true, "thickest_mixed_layer_angstrom": 0.5, "contact_atoms": 72, "contact_atoms_over_3.6_angstrom_from_the_semiconductors": 49, "structure_from_the_learned_potential": {"lattice_angstrom": [[8.936, 0.0, 0.0], [0.0, 8.936, 0.0], [-1.637, 3.676, 41.623]], "species": ["Pt", "Pt", "Pt", "Pt", "Pt", "Pt", "Pt", "Pt", "Pt", "Pt", "Si", "Si", "Si", "Si", "Si", "Pt", "Pt", "Pt", "Pt", "Pt", "Pt", "Pt", "Pt", "Pt", "Pt", "Zn", "Zn", "Zn", "Zn", "Zn", "Cd", "Te", "Te", "Te", "Te", "Cd", "Cd", "Cd", "Cd", "Te", "Te", "Te", "Te", "Zn", "Zn", "Zn", "Zn", "Te", "Te", "Te", "Te", "Cd", "Cd", "Cd", "Cd", "Te", "Te", "Te", "Te", "Zn", "Zn", "Zn", "Zn", "Te", "Te", "Te", "Te", "Cd", "Cd", "Cd", "Cd", "Te", "Te", "Te", "Te", "Zn", "Zn", "Zn", "Zn", "Te", "Te", "Te", "Te", "Cd", "Cd", "Cd", "Cd", "Te", "Te", "Te", "Te", "Pt", "Zn", "Zn", "Zn", "Zn", "Si", "Pt", "Pt", "Pt", "Pt", "Pt", "Pt", "Pt", "Pt", "Pt", "Pt", "Si", "Si", "Si", "Si", "Si", "Pt", "Pt", "Pt", "Pt", "Pt", "Pt", "Pt", "Pt", "Pt", "Pt", "Si", "Si", "Si", "Si", "Si", "Pt", "Pt", "Pt", "Pt", "Pt", "Pt", "Pt", "Pt", "Pt", "Pt", "Si", "Si", "Si", "Si", "Si"], "cartesian_positions_angstrom": [[4.46, 4.456, -19.488], [8.925, 8.923, -19.475], [2.667, 8.036, -19.462], [6.248, 0.878, -19.468], [3.569, 1.774, -19.457], [5.349, 7.137, -19.471], [7.143, 3.563, -19.437], [1.775, 5.348, -19.43], [8.03, 6.238, -19.417], [0.885, 2.672, -19.409], [3.558, 6.261, -17.923], [5.364, 2.655, -17.92], [1.798, 0.916, -17.901], [7.122, 8.001, -17.908], [8.926, 4.457, -17.877], [4.46, 4.457, -16.626], [8.927, 8.926, -16.624], [2.717, 8.058, -16.56], [6.206, 0.856, -16.561], [3.583, 1.772, -16.527], [5.336, 7.145, -16.538], [1.768, 5.393, -16.501], [7.151, 3.524, -16.497], [8.043, 6.244, -16.452], [0.877, 2.672, -16.448], [6.069, 5.354, -14.919], [2.851, 3.57, -14.915], [0.903, 7.302, -14.902], [8.019, 1.612, -14.899], [4.462, 8.927, -14.772], [8.93, 4.461, -14.291], [2.314, 8.622, -12.991], [6.598, 0.306, -12.984], [2.239, 4.202, -12.504], [6.686, 4.733, -12.507], [6.858, 7.114, -11.055], [2.084, 1.816, -11.057], [2.419, 6.635, -11.016], [6.521, 2.3, -11.015], [0.114, 6.737, -9.318], [8.824, 2.198, -9.322], [4.326, 2.199, -9.287], [4.61, 6.736, -9.285], [0.0, 0.0, -7.827], [0.001, 4.466, -7.87], [4.468, -0.0, -7.816], [4.469, 4.467, -7.852], [6.702, 8.936, -6.376], [6.702, 4.468, -6.376], [2.234, 0.0, -6.376], [2.234, 4.468, -6.376], [6.702, 6.702, -4.653], [6.702, 2.234, -4.653], [2.234, 6.702, -4.653], [2.234, 2.234, -4.653], [8.936, 6.702, -2.929], [0.0, 2.234, -2.929], [4.468, 6.702, -2.929], [4.468, 2.234, -2.929], [0.0, 0.0, -1.464], [0.0, 4.468, -1.464], [4.468, 0.0, -1.464], [4.468, 4.468, -1.464], [6.702, 8.936, 0.0], [6.702, 4.468, 0.0], [2.234, 0.0, 0.0], [2.234, 4.468, 0.0], [6.702, 6.702, 1.724], [6.702, 2.234, 1.724], [2.234, 6.702, 1.724], [2.234, 2.234, 1.724], [8.936, 6.702, 3.447], [0.0, 2.234, 3.447], [4.468, 6.702, 3.447], [4.468, 2.234, 3.447], [0.0, 0.0, 4.912], [0.0, 4.468, 4.912], [4.468, 0.0, 4.912], [4.468, 4.468, 4.912], [6.702, 8.936, 6.376], [6.702, 4.468, 6.376], [2.234, 0.0, 6.376], [2.234, 4.468, 6.376], [6.613, 6.673, 8.099], [7.133, 2.209, 8.088], [1.848, 6.728, 8.107], [2.314, 2.263, 8.09], [4.748, 2.043, 9.56], [4.183, 6.959, 9.716], [8.65, 6.675, 9.995], [0.302, 2.306, 10.029], [4.496, 0.125, 11.394], [0.079, 4.522, 11.695], [7.288, 8.214, 11.803], [1.954, 0.969, 11.803], [5.511, 2.824, 11.869], [3.744, 6.34, 12.155], [1.916, 5.446, 13.373], [5.524, 7.248, 13.456], [8.186, 6.329, 13.442], [1.028, 2.801, 13.447], [2.811, 8.117, 13.474], [6.404, 0.977, 13.483], [4.604, 4.577, 13.463], [7.284, 3.674, 13.469], [0.152, 0.098, 13.485], [3.709, 1.857, 13.517], [8.191, 1.889, 14.83], [1.003, 7.225, 14.836], [6.428, 5.45, 14.854], [2.791, 3.669, 14.838], [4.624, 0.103, 14.904], [1.919, 5.443, 16.351], [2.811, 8.128, 16.363], [5.511, 7.24, 16.37], [4.607, 4.561, 16.369], [6.406, 0.994, 16.383], [8.188, 6.351, 16.392], [7.292, 3.67, 16.394], [1.022, 2.765, 16.388], [3.707, 1.888, 16.385], [0.137, 0.09, 16.4], [1.921, 0.984, 17.812], [7.294, 8.135, 17.82], [3.712, 6.342, 17.797], [0.144, 4.562, 17.814], [5.504, 2.78, 17.812], [2.82, 8.128, 19.256], [8.183, 6.345, 19.296], [4.607, 4.562, 19.268], [1.031, 2.77, 19.279], [6.396, 0.984, 19.281], [0.139, 0.09, 19.295], [5.503, 7.238, 19.27], [1.925, 5.452, 19.268], [7.287, 3.666, 19.278], [3.715, 1.877, 19.261], [2.822, 3.667, 20.736], [8.178, 1.873, 20.755], [4.617, 0.089, 20.74], [1.03, 7.237, 20.75], [6.399, 5.461, 20.752]]}, "structure_relaxed_in_r2scan": {"lattice_angstrom": [[8.936, 0.0, 0.0], [0.0, 8.936, 0.0], [-1.64, 3.684, 41.633]], "species": ["Pt", "Pt", "Pt", "Pt", "Pt", "Pt", "Pt", "Pt", "Pt", "Pt", "Si", "Si", "Si", "Si", "Si", "Pt", "Pt", "Pt", "Pt", "Pt", "Pt", "Pt", "Pt", "Pt", "Pt", "Zn", "Zn", "Zn", "Zn", "Zn", "Cd", "Te", "Te", "Te", "Te", "Cd", "Cd", "Cd", "Cd", "Te", "Te", "Te", "Te", "Zn", "Zn", "Zn", "Zn", "Te", "Te", "Te", "Te", "Cd", "Cd", "Cd", "Cd", "Te", "Te", "Te", "Te", "Zn", "Zn", "Zn", "Zn", "Te", "Te", "Te", "Te", "Cd", "Cd", "Cd", "Cd", "Te", "Te", "Te", "Te", "Zn", "Zn", "Zn", "Zn", "Te", "Te", "Te", "Te", "Cd", "Cd", "Cd", "Cd", "Te", "Te", "Te", "Te", "Pt", "Zn", "Zn", "Zn", "Zn", "Si", "Pt", "Pt", "Pt", "Pt", "Pt", "Pt", "Pt", "Pt", "Pt", "Pt", "Si", "Si", "Si", "Si", "Si", "Pt", "Pt", "Pt", "Pt", "Pt", "Pt", "Pt", "Pt", "Pt", "Pt", "Si", "Si", "Si", "Si", "Si", "Pt", "Pt", "Pt", "Pt", "Pt", "Pt", "Pt", "Pt", "Pt", "Pt", "Si", "Si", "Si", "Si", "Si"], "cartesian_positions_angstrom": [[4.461, 4.453, -19.494], [8.928, 8.924, -19.48], [2.67, 8.038, -19.454], [6.251, 0.871, -19.48], [3.575, 1.774, -19.474], [5.347, 7.134, -19.482], [7.143, 3.557, -19.447], [1.779, 5.349, -19.43], [8.032, 6.239, -19.429], [0.888, 2.67, -19.411], [3.564, 6.264, -17.919], [5.361, 2.648, -17.928], [1.805, 0.908, -17.901], [7.107, 8.001, -17.913], [8.928, 4.453, -17.873], [4.458, 4.452, -16.64], [8.922, 8.925, -16.638], [2.713, 8.054, -16.556], [6.202, 0.862, -16.569], [3.587, 1.759, -16.534], [5.327, 7.16, -16.534], [1.768, 5.392, -16.508], [7.153, 3.517, -16.515], [8.044, 6.246, -16.479], [0.875, 2.664, -16.462], [6.067, 5.353, -14.944], [2.855, 3.566, -14.935], [0.892, 7.328, -14.904], [8.009, 1.583, -14.903], [4.472, 8.922, -14.754], [8.923, 4.462, -14.306], [2.316, 8.624, -12.977], [6.609, 0.295, -12.959], [2.251, 4.208, -12.529], [6.662, 4.716, -12.531], [6.869, 7.1, -11.066], [2.07, 1.819, -11.07], [2.426, 6.645, -11.019], [6.516, 2.281, -11.011], [0.119, 6.732, -9.327], [8.823, 2.196, -9.325], [4.316, 2.201, -9.297], [4.619, 6.727, -9.297], [-0.0, -0.004, -7.831], [0.001, 4.466, -7.876], [4.468, -0.003, -7.826], [4.467, 4.465, -7.855], [6.702, 8.936, -6.376], [6.702, 4.468, -6.376], [2.234, 0.0, -6.376], [2.234, 4.468, -6.376], [6.702, 6.702, -4.653], [6.702, 2.234, -4.653], [2.234, 6.702, -4.653], [2.234, 2.234, -4.653], [8.936, 6.702, -2.929], [0.0, 2.234, -2.929], [4.468, 6.702, -2.929], [4.468, 2.234, -2.929], [0.0, 0.0, -1.464], [0.0, 4.468, -1.464], [4.468, 0.0, -1.464], [4.468, 4.468, -1.464], [6.702, 8.936, 0.0], [6.702, 4.468, 0.0], [2.234, 0.0, 0.0], [2.234, 4.468, 0.0], [6.702, 6.702, 1.724], [6.702, 2.234, 1.724], [2.234, 6.702, 1.724], [2.234, 2.234, 1.724], [8.936, 6.702, 3.447], [0.0, 2.234, 3.447], [4.468, 6.702, 3.447], [4.468, 2.234, 3.447], [0.0, 0.0, 4.912], [0.0, 4.468, 4.912], [4.468, 0.0, 4.912], [4.468, 4.468, 4.912], [6.702, 8.936, 6.376], [6.702, 4.468, 6.376], [2.234, 0.0, 6.376], [2.234, 4.468, 6.376], [6.633, 6.671, 8.098], [7.11, 2.206, 8.081], [1.86, 6.729, 8.097], [2.291, 2.263, 8.092], [4.729, 2.062, 9.578], [4.198, 6.929, 9.742], [8.664, 6.683, 9.984], [0.275, 2.305, 9.998], [4.505, 0.112, 11.393], [0.067, 4.519, 11.666], [7.292, 8.23, 11.782], [1.947, 0.964, 11.779], [5.51, 2.818, 11.88], [3.749, 6.358, 12.188], [1.909, 5.448, 13.377], [5.528, 7.266, 13.482], [8.185, 6.331, 13.439], [1.032, 2.804, 13.435], [2.81, 8.142, 13.489], [6.409, 0.977, 13.497], [4.604, 4.576, 13.478], [7.292, 3.683, 13.46], [0.153, 0.102, 13.48], [3.705, 1.86, 13.524], [8.196, 1.898, 14.824], [0.999, 7.225, 14.831], [6.438, 5.452, 14.851], [2.781, 3.667, 14.834], [4.623, 0.113, 14.909], [1.922, 5.443, 16.355], [2.812, 8.131, 16.372], [5.511, 7.243, 16.382], [4.608, 4.564, 16.366], [6.408, 1.001, 16.399], [8.193, 6.358, 16.401], [7.295, 3.679, 16.392], [1.019, 2.764, 16.381], [3.708, 1.894, 16.395], [0.139, 0.095, 16.401], [1.918, 0.991, 17.804], [7.298, 8.136, 17.814], [3.709, 6.345, 17.786], [0.145, 4.558, 17.803], [5.506, 2.786, 17.802], [2.82, 8.137, 19.265], [8.18, 6.349, 19.309], [4.607, 4.567, 19.264], [1.032, 2.775, 19.288], [6.398, 0.987, 19.293], [0.141, 0.096, 19.305], [5.5, 7.244, 19.276], [1.924, 5.458, 19.268], [7.288, 3.669, 19.28], [3.716, 1.882, 19.265], [2.819, 3.668, 20.758], [8.184, 1.881, 20.783], [4.614, 0.094, 20.762], [1.023, 7.242, 20.777], [6.396, 5.461, 20.775]]}}, {"contact_face": "(110)", "contact_strains_percent": [1.4, -5.2], "area_angstrom2": 79.8, "formula": "Cd19Pt40Si19Te32Zn16", "electron_barrier_eV": 0.75, "hole_barrier_eV": 0.72, "interface_energy_J_per_m2": 1.02, "k_mesh": [4, 4, 1], "largest_force_eV_per_angstrom": 0.089, "relaxation_settled": true, "thickest_mixed_layer_angstrom": 0.0, "contact_atoms": 59, "contact_atoms_over_3.6_angstrom_from_the_semiconductors": 36, "structure_from_the_learned_potential": {"lattice_angstrom": [[8.936, 0.0, 0.0], [0.0, 8.936, 0.0], [-1.371, -3.002, 38.665]], "species": ["Si", "Si", "Si", "Si", "Si", "Pt", "Pt", "Pt", "Pt", "Pt", "Pt", "Pt", "Pt", "Pt", "Pt", "Si", "Si", "Cd", "Cd", "Cd", "Te", "Te", "Te", "Te", "Zn", "Zn", "Zn", "Zn", "Te", "Te", "Te", "Te", "Cd", "Cd", "Cd", "Cd", "Te", "Te", "Te", "Te", "Zn", "Zn", "Zn", "Zn", "Te", "Te", "Te", "Te", "Cd", "Cd", "Cd", "Cd", "Te", "Te", "Te", "Te", "Zn", "Zn", "Zn", "Zn", "Te", "Te", "Te", "Te", "Cd", "Cd", "Cd", "Cd", "Te", "Te", "Te", "Te", "Zn", "Zn", "Zn", "Zn", "Te", "Te", "Te", "Te", "Cd", "Cd", "Cd", "Cd", "Si", "Si", "Pt", "Pt", "Pt", "Pt", "Pt", "Pt", "Pt", "Pt", "Pt", "Pt", "Si", "Si", "Si", "Si", "Si", "Pt", "Pt", "Pt", "Pt", "Pt", "Pt", "Pt", "Pt", "Pt", "Pt", "Si", "Si", "Si", "Si", "Si", "Pt", "Pt", "Pt", "Pt", "Pt", "Pt", "Pt", "Pt", "Pt", "Pt"], "cartesian_positions_angstrom": [[6.71, 2.199, -14.566], [3.124, 0.39, -14.554], [1.372, 4.011, -14.55], [8.52, 7.57, -14.545], [4.903, 5.766, -14.55], [6.712, 6.663, -13.271], [0.519, 5.797, -13.212], [3.974, 7.54, -13.214], [8.501, 3.132, -13.16], [4.923, 1.268, -13.158], [7.582, 0.422, -13.128], [5.842, 3.976, -13.128], [2.247, 2.198, -13.077], [1.326, 8.499, -13.083], [3.163, 4.841, -13.085], [0.393, 1.37, -11.81], [4.092, 3.035, -11.81], [5.879, 8.345, -11.234], [7.569, 4.972, -11.235], [2.242, 6.678, -11.124], [8.848, 2.019, -9.375], [4.606, 2.439, -9.369], [8.931, 6.555, -9.303], [4.456, 6.85, -9.283], [-0.011, -0.109, -7.843], [0.038, 4.385, -7.843], [4.431, 0.102, -7.846], [4.48, 4.572, -7.846], [6.702, 8.936, -6.376], [6.702, 4.468, -6.376], [2.234, 0.0, -6.376], [2.234, 4.468, -6.376], [6.702, 6.702, -4.653], [6.702, 2.234, -4.653], [2.234, 6.702, -4.653], [2.234, 2.234, -4.653], [8.936, 6.702, -2.929], [0.0, 2.234, -2.929], [4.468, 6.702, -2.929], [4.468, 2.234, -2.929], [0.0, 0.0, -1.464], [0.0, 4.468, -1.464], [4.468, 0.0, -1.464], [4.468, 4.468, -1.464], [6.702, 8.936, 0.0], [6.702, 4.468, 0.0], [2.234, 0.0, 0.0], [2.234, 4.468, 0.0], [6.702, 6.702, 1.724], [6.702, 2.234, 1.724], [2.234, 6.702, 1.724], [2.234, 2.234, 1.724], [8.936, 6.702, 3.447], [0.0, 2.234, 3.447], [4.468, 6.702, 3.447], [4.468, 2.234, 3.447], [0.0, 0.0, 4.912], [0.0, 4.468, 4.912], [4.468, 0.0, 4.912], [4.468, 4.468, 4.912], [6.702, 8.936, 6.376], [6.702, 4.468, 6.376], [2.234, 0.0, 6.376], [2.234, 4.468, 6.376], [6.697, 6.713, 8.1], [6.683, 2.222, 8.088], [2.228, 6.702, 8.103], [2.282, 2.234, 8.101], [8.94, 2.267, 9.763], [8.929, 6.792, 9.827], [4.462, 6.632, 9.842], [4.491, 2.162, 9.872], [8.779, 4.506, 11.218], [8.923, 0.114, 11.284], [4.553, 8.834, 11.32], [4.624, 4.402, 11.338], [2.131, 4.376, 12.543], [6.768, 0.008, 12.78], [2.314, 8.874, 12.823], [6.733, 4.506, 12.907], [1.79, 6.405, 14.458], [7.658, 7.032, 14.693], [6.4, 2.069, 14.718], [0.772, 3.441, 14.805], [2.654, 0.237, 15.396], [4.531, 5.38, 15.504], [0.852, 8.134, 16.624], [3.546, 7.27, 16.65], [4.469, 1.001, 16.687], [8.92, 5.492, 16.7], [7.122, 0.084, 16.774], [2.668, 4.565, 16.78], [5.358, 3.612, 16.8], [1.765, 1.881, 16.796], [8.04, 2.767, 16.834], [6.203, 6.331, 16.86], [8.89, 0.947, 18.154], [7.18, 4.552, 18.176], [5.36, 8.187, 18.168], [1.729, 6.364, 18.154], [3.561, 2.755, 18.192], [4.453, 0.981, 19.678], [8.026, 2.764, 19.699], [6.236, 6.35, 19.708], [2.653, 4.561, 19.675], [0.866, 8.129, 19.659], [1.762, 1.868, 19.684], [5.345, 3.666, 19.683], [3.551, 7.242, 19.625], [8.916, 5.456, 19.675], [7.133, 0.09, 19.715], [6.233, 1.879, 21.143], [0.875, 3.667, 21.135], [8.028, 7.241, 21.152], [4.444, 5.461, 21.122], [2.658, 0.081, 21.131], [7.133, 0.097, 22.599], [1.768, 1.876, 22.594], [8.916, 5.451, 22.602], [5.338, 3.664, 22.552], [3.548, 7.231, 22.57], [4.444, 0.981, 22.595], [8.021, 2.779, 22.568], [6.231, 6.342, 22.601], [2.662, 4.555, 22.557], [0.875, 8.132, 22.619]]}, "structure_relaxed_in_r2scan": {"lattice_angstrom": [[8.936, 0.0, 0.0], [0.0, 8.936, 0.0], [-1.371, -3.001, 38.645]], "species": ["Si", "Si", "Si", "Si", "Si", "Pt", "Pt", "Pt", "Pt", "Pt", "Pt", "Pt", "Pt", "Pt", "Pt", "Si", "Si", "Cd", "Cd", "Cd", "Te", "Te", "Te", "Te", "Zn", "Zn", "Zn", "Zn", "Te", "Te", "Te", "Te", "Cd", "Cd", "Cd", "Cd", "Te", "Te", "Te", "Te", "Zn", "Zn", "Zn", "Zn", "Te", "Te", "Te", "Te", "Cd", "Cd", "Cd", "Cd", "Te", "Te", "Te", "Te", "Zn", "Zn", "Zn", "Zn", "Te", "Te", "Te", "Te", "Cd", "Cd", "Cd", "Cd", "Te", "Te", "Te", "Te", "Zn", "Zn", "Zn", "Zn", "Te", "Te", "Te", "Te", "Cd", "Cd", "Cd", "Cd", "Si", "Si", "Pt", "Pt", "Pt", "Pt", "Pt", "Pt", "Pt", "Pt", "Pt", "Pt", "Si", "Si", "Si", "Si", "Si", "Pt", "Pt", "Pt", "Pt", "Pt", "Pt", "Pt", "Pt", "Pt", "Pt", "Si", "Si", "Si", "Si", "Si", "Pt", "Pt", "Pt", "Pt", "Pt", "Pt", "Pt", "Pt", "Pt", "Pt"], "cartesian_positions_angstrom": [[6.706, 2.199, -14.555], [3.128, 0.381, -14.554], [1.367, 4.015, -14.542], [8.524, 7.561, -14.547], [4.899, 5.773, -14.548], [6.711, 6.665, -13.273], [0.504, 5.792, -13.192], [3.976, 7.538, -13.192], [8.498, 3.144, -13.151], [4.92, 1.26, -13.165], [7.584, 0.414, -13.142], [5.835, 3.984, -13.139], [2.246, 2.202, -13.098], [1.336, 8.492, -13.095], [3.15, 4.852, -13.086], [0.394, 1.364, -11.833], [4.096, 3.034, -11.828], [5.881, 8.345, -11.238], [7.547, 4.992, -11.233], [2.238, 6.672, -11.109], [8.852, 2.005, -9.395], [4.624, 2.453, -9.382], [8.932, 6.553, -9.294], [4.463, 6.855, -9.282], [-0.012, -0.11, -7.84], [0.04, 4.385, -7.845], [4.425, 0.105, -7.851], [4.477, 4.575, -7.843], [6.702, 8.936, -6.376], [6.702, 4.468, -6.376], [2.234, 0.0, -6.376], [2.234, 4.468, -6.376], [6.702, 6.702, -4.653], [6.702, 2.234, -4.653], [2.234, 6.702, -4.653], [2.234, 2.234, -4.653], [8.936, 6.702, -2.929], [0.0, 2.234, -2.929], [4.468, 6.702, -2.929], [4.468, 2.234, -2.929], [0.0, 0.0, -1.464], [0.0, 4.468, -1.464], [4.468, 0.0, -1.464], [4.468, 4.468, -1.464], [6.702, 8.936, 0.0], [6.702, 4.468, 0.0], [2.234, 0.0, 0.0], [2.234, 4.468, 0.0], [6.702, 6.702, 1.724], [6.702, 2.234, 1.724], [2.234, 6.702, 1.724], [2.234, 2.234, 1.724], [8.936, 6.702, 3.447], [0.0, 2.234, 3.447], [4.468, 6.702, 3.447], [4.468, 2.234, 3.447], [0.0, 0.0, 4.912], [0.0, 4.468, 4.912], [4.468, 0.0, 4.912], [4.468, 4.468, 4.912], [6.702, 8.936, 6.376], [6.702, 4.468, 6.376], [2.234, 0.0, 6.376], [2.234, 4.468, 6.376], [6.695, 6.714, 8.103], [6.68, 2.222, 8.093], [2.224, 6.7, 8.101], [2.283, 2.234, 8.1], [8.946, 2.276, 9.765], [8.93, 6.796, 9.824], [4.461, 6.635, 9.836], [4.488, 2.16, 9.872], [8.789, 4.517, 11.213], [8.915, 0.119, 11.28], [4.556, 8.828, 11.325], [4.636, 4.406, 11.323], [2.145, 4.361, 12.56], [6.77, 0.006, 12.777], [2.316, 8.875, 12.85], [6.738, 4.499, 12.891], [1.777, 6.401, 14.493], [7.652, 7.028, 14.689], [6.381, 2.062, 14.71], [0.776, 3.432, 14.816], [2.648, 0.241, 15.441], [4.534, 5.386, 15.574], [0.844, 8.134, 16.649], [3.541, 7.272, 16.706], [4.48, 1.007, 16.692], [8.916, 5.484, 16.716], [7.129, 0.079, 16.746], [2.653, 4.566, 16.795], [5.36, 3.607, 16.821], [1.76, 1.89, 16.82], [8.029, 2.756, 16.824], [6.218, 6.339, 16.887], [8.871, 0.946, 18.154], [7.187, 4.537, 18.179], [5.372, 8.204, 18.168], [1.724, 6.368, 18.154], [3.555, 2.746, 18.198], [4.452, 0.987, 19.678], [8.028, 2.762, 19.695], [6.241, 6.352, 19.707], [2.662, 4.563, 19.666], [0.868, 8.138, 19.656], [1.758, 1.875, 19.686], [5.352, 3.669, 19.668], [3.554, 7.247, 19.617], [8.921, 5.456, 19.67], [7.132, 0.091, 19.713], [6.232, 1.878, 21.143], [0.877, 3.667, 21.136], [8.028, 7.243, 21.155], [4.447, 5.46, 21.118], [2.661, 0.087, 21.129], [7.131, 0.098, 22.596], [1.77, 1.878, 22.588], [8.917, 5.45, 22.583], [5.341, 3.67, 22.534], [3.548, 7.234, 22.548], [4.446, 0.985, 22.587], [8.024, 2.776, 22.562], [6.235, 6.347, 22.594], [2.664, 4.555, 22.552], [0.875, 8.133, 22.604]]}}], "notes_on_the_results": {"notes": ["the search could add or remove atoms at the chemical potentials given, as if from a reservoir, and the interface energy includes what that gained; had the two crystals been their only source, with pure elements left over or the alloy's proportions shifted, the same cells would give 1.52 J/m², or less if those elements reacted in turn", "the learned potential has this contact's own cell up to 4% from r²SCAN's, so its choice of cells, and the strain energy that the interface energy rests on, are less sure", "along (001) this ordered alloy is a stack of pure planes, and the search tried only three of each face's four endings, so which parent compound's layer meets the contact, and a surplus of up to a plane, may come from that limit or from only a slight preference"]}, "run_times": ["structure search with the learned potential PET-MAD, 2 runs (126 to 142 atoms): 854 to 924 s each on 16 vCPUs (AMD EPYC).", "r²SCAN relaxation in our DFT code, 2 runs (126 to 142 atoms): 155 to 215 s each on 16 vCPUs (AMD EPYC).", "r²SCAN single point in our DFT code (142 atoms): 711 s on 60 vCPUs (Intel Xeon).", "r²SCAN single point in our DFT code (126 atoms): 383 s on 16 vCPUs (AMD EPYC)."]}